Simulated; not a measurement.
{"formula": "ZnIn2F4", "space_group": "P2_1/m", "property": "refractive index and optical absorption", "method": {"name": "r²SCAN+rVV10 by independent particles, moved to HSE06's gap, without excitons, local fields, phonons or spin–orbit coupling", "program": "dft", "known_error": "In our tests on 54 crystals with direct gaps over 1.2 eV, it missed the refractive index measured below the gap by 3% on average, while Abbe numbers were about a quarter too high, and absorption near the edge was often only half the measured."}, "notes": ["The onsets share the error of HSE06's gap. In our tests on 31 oxides and halides of Zn, Cd, Ga, In, Ge, Sn or Sb, HSE06's gap was nearly always narrower than the measured one, by 0.55 eV on average."], "caution": "Some of these results are doubtful; see the notes after them.", "structure": {"cell": {"a": 4.983, "b": 5.566, "c": 8.356, "beta": 96.6}, "sites": [["Zn", "2e", 0.0731, 0.25, 0.1862], ["In", "2e", 0.3888, 0.25, 0.8413], ["In", "2e", 0.6832, 0.25, 0.4948], ["F", "2e", 0.4591, 0.25, 0.22], ["F", "2e", 0.969, 0.25, 0.9643], ["F", "4f", 0.0543, 0.5117, 0.6674]], "relaxed_in": "r²SCAN+rVV10", "starting_structure": "a calculated one from the Alexandria database"}, "values": {"refractive_index_at_long_wavelengths": 2.35, "electronic_permittivity": 5.57, "refractive_index_at_589_nm": 2.76, "refractive_index_at_589_nm_by_polarisation": {"at 26° from a": 2.26, "at 20° from c": 2.83, "along b": 3.19}, "birefringence_at_long_wavelengths": 0.572, "birefringence_at_589_nm": 0.929, "abbe_number": null, "onset_of_direct_absorption_at_1_per_μm_eV": 1.51, "onset_above_band_gap_eV": 0.12, "onset_of_direct_absorption_at_10_per_μm_eV": 2.25, "direct_absorption_at_589_nm_per_μm": 7.8, "efficiency_of_an_ideal_solar_cell_0.5_μm_thick_by_direct_absorption_percent": 28.3}, "ground_state": {"method": "r²SCAN+rVV10", "program": "dft", "energy_above_hull_meV_per_atom": 119, "magnetic_order": "none"}, "notes_on_the_results": {"notes": ["Every transition is moved up by 0.32 eV, which makes the least direct gap 1.49 eV, as in HSE06. The band gap in HSE06 is 1.39 eV, and without phonons nothing is absorbed between the two.", "The transition across r²SCAN+rVV10's least direct gap, at Γ, is allowed: its Kane energy 2|p|²/m is 2.84 eV, as a mean over polarisations.", "Some polarisation reaches 1 per μm at 1.49 eV, and at 2.40 eV all of them do, a spread of 0.90 eV. The first polarisation lies along b and the last at 32° from c, 90° apart.", "Up to 8 eV, the mean ε₂, smoothed, has peaks of 4.4 at 2.6 eV and 6.1 at 3.3 eV.", "Light of 589 nm lies above the direct gap, so the index there is the real part of a complex one, which we haven't tested and which can change fast with the wavelength. The mean index rises by 0.1061 from 656 to 486 nm, for an Abbe number of 16.6, which doesn't count, since the crystal absorbs at or near those wavelengths.", "The mean indices, the absorption, its onsets and the efficiency are from n and k averaged over the three principal polarisations, whose permittivities are the eigenvalues of the complex tensor. The electronic permittivity is the mean of those eigenvalues in the static limit, and so needn't be the mean index squared. At 589 nm the three polarisations have indices of 2.26, 2.83 and 3.19, and coefficients 4πk/λ of 0.76, 0.66 and 22 per μm. The onsets that are given for single polarisations are for linear ones, which needn't be these. Where the polarisations differ much, a real film or powder can be far from their mean, depending on its grains' size and orientation.", "Sunlight (AM1.5G) offers 33.4 mA/cm² above the band gap of 1.39 eV, of which a film 500 nm thick on a mirror, with no reflection at its front, absorbs 28.3 by direct transitions. With only the radiative loss of a perfect absorber with that gap, a film's efficiency would be 28.3%.", "The remaining notes are on the crystal's structure and ground state.", "The crystal's strongest bonds, judged by their lengths, formed layers before its relaxation, and now form a three-dimensional network.", "At its size, the gap in r²SCAN+rVV10 is typically 20 to 40% too narrow, by our tests, and can be under half the real one."]}, "run_times": {"this_property": ["HSE06 single point with band energies (14 atoms, 72 k-points, bands at 4 k-points): 55 s on 16 vCPUs (AMD EPYC).", "r²SCAN+rVV10 single point with independent-particle optics, 2 runs (14 atoms, 80 k-points): 35 s (1 k-point for the optics, 20 empty bands) and 8.3 min (48 empty bands) on 4 vCPUs (AMD EPYC).", "Together these used 50 vCPU-minutes."]}}